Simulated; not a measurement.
{"formula": "RhAsTe", "space_group": "P2_13", "property": "Seebeck coefficient against doping and temperature", "of": {"carriers": "holes"}, "method": {"name": "Boltzmann equation at a constant relaxation time, on r²SCAN's bands with spin–orbit coupling", "program": "The DFT code and BoltzTraP2 26.3.1", "known_error": "In our tests on 18 doped crystals with gaps under 1 eV in r²SCAN, it missed 76 measured coefficients by 24 μV/K in the median, and nine in ten by under 100."}, "notes": ["BoltzTraP2 interpolated the bands from 262 k-points that symmetry leaves distinct, and misses further points near the edges by about 2 meV.", "Each mass is that of one parabolic band with as many holes and the same conductivity or Seebeck coefficient. Those are of the holes alone, and count the undoped crystal's own among them.", "While one sign of carrier conducts, the coefficient depends on how the relaxation time changes with energy, and not on its length. The second set of values has scattering in proportion to the density of states, which in doped crystals missed measurements by more, nearly always falling short, and sometimes had the wrong sign.", "The highest power factor is sought among the dopings of 10¹⁷ to 10²¹ per cm³ that give the coefficient the carriers' own sign, and leave the Fermi level within 0.5 eV of the gap.", "Doping only moves the Fermi level in the static crystal's bands, which is crude at 10²¹ per cm³. Phonon drag and polarons are left out, and whether the crystal can be so doped or so heated isn't calculated."], "caution": "Some of these results are doubtful; see the notes after them.", "structure": {"cell": {"a": 6.204}, "sites": [["Rh", "4a", 0.2608, 0.2608, 0.2608], ["As", "4a", 0.8721, 0.8721, 0.8721], ["Te", "4a", 0.6281, 0.6281, 0.6281]], "relaxed_in": "r²SCAN", "starting_structure": "a calculated one from the Alexandria database"}, "values": {"net_doping_per_cm3": [1e+18, 1e+19, 1e+20, 1e+21], "seebeck_coefficient_microvolt_per_K": {"300 K": [521, 327, 160, 51], "600 K": [578, 441, 252, 98], "900 K": [225, 373, 306, 134]}, "seebeck_coefficient_with_scattering_by_density_of_states_microvolt_per_K": {"300 K": [440, 246, 85, 7], "600 K": [524, 351, 166, 30], "900 K": [326, 356, 223, 61]}, "conductivity_over_relaxation_time_1e18_per_ohm_m_s": {"300 K": [0.089, 0.88, 8.4, 64], "600 K": [0.087, 0.75, 7.2, 56], "900 K": [0.57, 0.87, 5.9, 47]}, "undoped_seebeck_coefficient_microvolt_per_K": {"600 K": 356, "900 K": 196}, "undoped_seebeck_coefficient_with_scattering_by_density_of_states_microvolt_per_K": {"600 K": 512, "900 K": 315}, "undoped_conductivity_over_relaxation_time_1e18_per_ohm_m_s": {"600 K": 0.037, "900 K": 0.55}, "undoped_carriers_of_each_sign_per_cm3": {"600 K": 3.7e+17, "900 K": 6.4e+18}, "fermi_level_below_the_valence_band_top_eV": {"300 K": [-0.09, -0.03, 0.05, 0.21], "600 K": [-0.24, -0.12, 0.0, 0.19], "900 K": [-0.28, -0.23, -0.07, 0.15]}, "conductivity_mass_in_electron_masses": {"300 K": [0.32, 0.32, 0.34, 0.44], "600 K": [0.37, 0.38, 0.39, 0.51], "900 K": [0.47, 0.47, 0.48, 0.6]}, "seebeck_mass_in_electron_masses": {"300 K": [1.2, 1.3, 1.4, 1.7], "600 K": [1.5, 1.6, 1.6, 1.8], "900 K": [1.7, 1.7, 1.7, 1.7]}, "highest_power_factor_over_relaxation_time_1e10_W_per_m_K2_s": {"300 K": 24, "600 K": 62, "900 K": 89}, "doping_at_that_power_factor_per_cm3": {"300 K": 3e+20, "600 K": 4e+20, "900 K": 6e+20}, "seebeck_coefficient_at_that_power_factor_microvolt_per_K": {"300 K": 107, "600 K": 148, "900 K": 168}, "gap_of_these_bands_eV": 0.66}, "ground_state": {"method": "r²SCAN", "program": "dft", "energy_above_hull_meV_per_atom": 8, "magnetic_order": "none"}, "notes_on_the_results": {"notes": ["The undoped crystal's own electrons and holes change the coefficient by 10 μV/K or more up to 10¹⁸ per cm³ at 600 K and up to 10¹⁹ at 900 K, and the second set's often at heavier doping and lower temperature too. Those values hang on the gap, and on giving electrons and holes the same relaxation time. r²SCAN usually makes a gap too narrow. HSE06 gives these bands a gap of 0.96 eV.", "The bands have a gap of 0.66 eV, against a gap of 0.71 eV without spin–orbit coupling.", "Within 0.3 eV of their top, the valence bands have maxima at a point near k = (0.37, 0.35, 0) (12 valleys, in one spin–orbit branch), at a point near k = (0.38, 0.35, 0) (12 valleys, in one spin–orbit branch, 0.07 eV lower) and at a point near k = (0.28, 0, 0) (6 valleys, 0.28 eV lower). Here k is in the reciprocal axes of the conventional cell. Valleys with a barrier of under 15 meV between them count as one. Where the coupling parts the spins, a valley that is named for a point may lie beside it.", "The undoped values hang on the gap, and the coefficient above all on the assumption that electrons and holes have the same relaxation time. At 300 K the gap is too wide for the sums to give them.", "The remaining notes are on the crystal's structure and ground state.", "The crystal lies 8 meV per atom above another structure of this formula, one built by analogy in space group Pbca.", "Without spin–orbit coupling, a narrow gap in r²SCAN of a compound of Sb, Te, Hg or Tl can be too wide as well as too narrow."]}, "run_times": {"this_property": ["r²SCAN+SOC single point with band energies, 4 runs (12 atoms, 5×5×5 k-mesh): from 10 s (bands at 2 k-points) to 88 s (bands at 146 k-points) on 16 vCPUs (AMD EPYC), summing to 3.0 min.", "BoltzTraP2, band interpolation and Boltzmann transport (12 atoms, 18 bands, 262 irreducible k-points): 14 s on 4 vCPUs (Intel Xeon).", "BoltzTraP2, band interpolation and search for valleys (12 atoms, 18 bands, 262 irreducible k-points): 11 s on 4 vCPUs (Intel Xeon).", "Together these used 50 vCPU-minutes."]}}